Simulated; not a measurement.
{"title": "SiH₃CH₃(g) → SiH₂CH₃* + H*, at the two atoms of one dimer (bare Ge and bare Ge) on Si₀.₇₅Ge₀.₂₅(001)-2×1, strained to the lattice of Si (−1.0%)", "sort": "dissociative adsorption", "process": "epitaxy on Si₀.₇₅Ge₀.₂₅ from the vapour, or its doping, pretreatment or contamination", "equation": "SiH₃CH₃(g) → SiH₂CH₃* + H*", "surface": "Si₀.₇₅Ge₀.₂₅(001)-2×1, strained to the lattice of Si (−1.0%): rows of dimers, eight to a cell. It is clean. The site is the two atoms of one dimer (Ge and Ge), which are bare. In the equation, * marks a group on the surface.", "molecules": ["methylsilane"], "series": [{"series": "dissociative adsorption, as the crystal changes (reaction: SiH₃CH₃(g) → SiH₂CH₃* + H*; face: (001)-2×1; cover of the other sites: none; strain: that of growth on Si; at the two atoms of one dimer (bare Ge and bare Ge))", "what_changes": "the crystal", "here": "Si₀.₇₅Ge₀.₂₅"}, {"series": "dissociative adsorption, as the site's atoms change (reaction: SiH₃CH₃(g) → SiH₂CH₃* + H*; crystal: Si₀.₇₅Ge₀.₂₅; face: (001)-2×1; cover of the other sites: none; site: the two atoms of one dimer; strain: that of growth on Si)", "what_changes": "the site's atoms", "here": "at the two atoms of one dimer (bare Ge and bare Ge)"}, {"series": "dissociative adsorption, as the reaction changes (crystal: Si₀.₇₅Ge₀.₂₅; face: (001)-2×1; cover of the other sites: none; strain: that of growth on Si; at the two atoms of one dimer (bare Ge and bare Ge))", "what_changes": "the reaction", "here": "SiH₃CH₃(g) → SiH₂CH₃* + H*"}], "method": {"slab": "The slab has 7 atomic layers, and was built, before its strain, at the weighted mean of the r²SCAN+rVV10 lattice constants of Si and Ge. Its atoms are in one fixed random arrangement, apart from the site's, and other arrangements would give other values. Its lowest two layers are held, as is the underside's ending of H. The top's reconstruction and cover were chosen, and weren't tested against others. For this record DFT relaxed all but the 64 held atoms of the slab's 144 (Ge₂₉Si₈₃H₃₂), in a periodic cell of 15.37 by 15.37 Å at 90° (2.36 nm²) that is 27.5 Å high.", "dft": "Plane-wave PAW DFT in our DFT code, with a cutoff of 510 eV (around which the plane waves fade out), the single k-point (0.25, 0.25), Gaussian smearing of 0.02 eV and a dipole correction. Each gas is one molecule in a box, at the same cutoff. Structures were converged on r²SCAN+rVV10's own forces, to 0.03 eV/Å unless a doubt says otherwise, by our optimiser, in which a learned potential only chooses the next point. Each energy is then a single point with a search for lower electronic states, magnetic ones included. The values in HSE06-D3(BJ), rev-vdW-DF2 and RPBE are such single points on r²SCAN+rVV10's structures, and not those methods' own minima or saddles. RPBE has no dispersion term, so can put a state that dispersion binds, as it does a large adsorbed molecule, far too high.", "search": "Paths were searched with the potential PET-MAD (PET-MAD-S 1.6, learned from r²SCAN without spin), with D3(BJ) added. From 2 choices of reacting atoms it relaxed 218 poses with the bonds half made, tried to climb from 28 of them to saddles, and drove the bonds from 36 other starts, and found 17 paths, repeats included. Some of those tries were on this slab with its other bare atoms of group IV capped by H, since the potential can let them catch the fragments. A saddle from there was only a first guess on the bare slab. 3 of the lowest paths were then tried in DFT. The record gives one that runs downhill from the gas if there is one, and otherwise the lowest, preferring those without side reactions. Each saddle has a negative curvature in DFT, and was followed down on both sides. A lower path, or another reaction altogether, may exist. Any barrier between the gas and the path's start wasn't searched for in DFT.", "zero_point_terms": "They are harmonic, from the vibrations of 14 atoms at and around the reacting bonds, with all the others held. Each is for r²SCAN+rVV10's own states, and needn't suit a method whose value is between others.", "warnings": "The optimiser's points go through the program's interface for dynamics, which can warn of a trajectory's energy whenever the search jumps to an unrelated structure. A real change of electronic state at a given structure shows against its single point, and is then listed as a doubt."}, "known_errors": ["This sort of step missed our check against measurements. Against 3 measured activation energies of hydrides' and HCl's sticking on Si(001) and Ge(001), with zero-point terms added and the lowest of our mechanisms for each, r²SCAN+rVV10 was off by 0.33 eV on average (98% of their mean size), and too low in each. On the same structures the error was 0.26 eV (77%) in HSE06-D3(BJ), 0.21 eV (62%) in rev-vdW-DF2, 0.19 eV (57%) in RPBE. An apparent activation energy of sticking is only a rough measure of the saddle's energy from the gas.", "In 94 random steps of this kind, a second search with two to four times the tries found a path more than 0.1 eV lower, or one with no barrier, in 6, where barriers averaged 1.0 eV. Six slower ones hadn't ended, and neither search can find a mechanism that wasn't among its routes.", "On our structures, mostly of non-metals, VASP's single points repeated 133 of r²SCAN+rVV10's barriers to 0.008 eV on average (1% of their mean size), and 159 reaction energies to 0.012 eV (1%). A finer k-mesh moved such values by under 0.01 eV on average (under 1%), and by 0.17 eV at most.", "Energies are electronic ones, extrapolated to no smearing, with no zero-point, thermal or entropy terms and no spin–orbit coupling. They hold for this slab and coverage, and the slab's size wasn't varied for this case."], "reacting_bonds": {"site_and_mechanism": "SiH₂CH₃ goes to a surface Ge atom and H to the other", "bonds_to_form": ["Si145–Ge12", "H150–Ge11"], "bonds_to_break": ["Si145–H150"]}, "outcome": "One saddle was found on the path.", "values": [{"quantity": "barrier", "definition": "The energy of the saddle less that of the adsorbed complex. The path itself starts 0.06 eV above the latter, and no barrier between those two was calculated.", "eV": {"r²SCAN+rVV10": 0.63, "HSE06-D3(BJ)": 0.72, "rev-vdW-DF2": 0.75, "RPBE": 0.63}, "agreement": "The slab's 3 methods with dispersion span 0.12 eV, or 19% of r²SCAN+rVV10's value.", "zero_point_term_to_add_eV": {"r²SCAN+rVV10": -0.04}}, {"quantity": "saddle's energy from the gas", "definition": "The energy of the saddle less that of the reactants apart. It's negative where the saddle lies below the gas's level.", "eV": {"r²SCAN+rVV10": 0.08, "HSE06-D3(BJ)": 0.05, "rev-vdW-DF2": 0.27, "RPBE": 0.76}, "agreement": "The slab's 3 methods with dispersion agree on the sign, and span 0.22 eV. RPBE, without dispersion, has the same sign as r²SCAN+rVV10.", "zero_point_term_to_add_eV": {"r²SCAN+rVV10": -0.02}}, {"quantity": "reverse barrier", "definition": "The energy of the saddle less that of the path's end.", "eV": {"r²SCAN+rVV10": 1.76, "HSE06-D3(BJ)": 1.82, "rev-vdW-DF2": 1.62, "RPBE": 1.61}, "agreement": "The slab's 3 methods with dispersion span 0.20 eV, or 11% of r²SCAN+rVV10's value.", "zero_point_term_to_add_eV": {"r²SCAN+rVV10": -0.04}}, {"quantity": "largest rise", "definition": "Each method's own largest rise from one state to a later one, between the reactants and the products, among the states that it calculated. In r²SCAN+rVV10 it's from the adsorbed complex to the saddle.", "eV": {"r²SCAN+rVV10": 0.63, "HSE06-D3(BJ)": 0.72, "rev-vdW-DF2": 0.75, "RPBE": 0.76}, "agreement": "The slab's 3 methods with dispersion span 0.12 eV, or 19% of r²SCAN+rVV10's value.", "zero_point_term_to_add_eV": {"r²SCAN+rVV10": -0.04}}, {"quantity": "adsorption energy", "definition": "The energy of the adsorbed complex less that of the reactants apart. It's negative where the gas binds, before it reacts. Only places near the reacting sites were searched.", "eV": {"r²SCAN+rVV10": -0.55, "HSE06-D3(BJ)": -0.67, "rev-vdW-DF2": -0.48, "RPBE": 0.13}, "agreement": "The slab's 3 methods with dispersion agree on the sign, and span 0.19 eV, or 35% of r²SCAN+rVV10's value. RPBE, without dispersion, has the opposite sign to r²SCAN+rVV10.", "zero_point_term_to_add_eV": {"r²SCAN+rVV10": 0.02}}, {"quantity": "reaction energy", "definition": "The energy of the path's end less that of the reactants apart. It's negative where the step releases energy. The product is the minimum in which this path ends, and may not be the lowest.", "eV": {"r²SCAN+rVV10": -1.68, "HSE06-D3(BJ)": -1.77, "rev-vdW-DF2": -1.35, "RPBE": -0.85}, "agreement": "The slab's 3 methods with dispersion agree on the sign, and span 0.42 eV, or 25% of r²SCAN+rVV10's value. RPBE, without dispersion, has the same sign as r²SCAN+rVV10.", "zero_point_term_to_add_eV": {"r²SCAN+rVV10": 0.03}}], "rate_constants": {"about": "log₁₀ of rates in s⁻¹ over one saddle at one site, by harmonic transition-state theory. Each takes its method's energies, and r²SCAN+rVV10's quantum vibrations of the atoms that the zero-point terms cover, with those under 50 cm⁻¹ raised to that. The spread is that of the methods with dispersion. It isn't the whole error, since tunnelling, other paths, anharmonic motion and the other atoms' entropy are left out. None is given where a barrier is too low for the theory, or from a molecule that the method binds by under 3kT. They haven't been checked against measurements, and aren't rates of growth or etching.", "tables": [{"of": "From the gas over the saddle. It's for a free site and an ideal gas at 1 Torr, and holds while adsorbed molecules mostly desorb again. None is given where they would mostly fill the site.", "rates": [{"celsius": 400, "log10_per_second": {"r²SCAN+rVV10": 1.1, "HSE06-D3(BJ)": 1.3, "rev-vdW-DF2": -0.3, "RPBE": -4.0}, "spread_in_decades": 1.6}, {"celsius": 600, "log10_per_second": {"r²SCAN+rVV10": 1.4, "HSE06-D3(BJ)": 1.6, "rev-vdW-DF2": 0.3, "RPBE": -2.5}, "spread_in_decades": 1.3}, {"celsius": 800, "log10_per_second": {"r²SCAN+rVV10": 1.6, "HSE06-D3(BJ)": 1.7, "rev-vdW-DF2": 0.7, "RPBE": -1.6}, "spread_in_decades": 1.0}, {"celsius": 1000, "log10_per_second": {"r²SCAN+rVV10": 1.8, "HSE06-D3(BJ)": 1.9, "rev-vdW-DF2": 1.0, "RPBE": -0.9}, "spread_in_decades": 0.9}]}, {"of": "From the adsorbed complex over the saddle. The molecule can desorb instead, so this doesn't rank gases by how readily they react.", "rates": [{"celsius": 400, "log10_per_second": {"r²SCAN+rVV10": 8.0, "HSE06-D3(BJ)": 7.3, "rev-vdW-DF2": 7.1, "RPBE": null}, "spread_in_decades": 0.9}, {"celsius": 600, "log10_per_second": {"r²SCAN+rVV10": 9.0, "HSE06-D3(BJ)": 8.5, "rev-vdW-DF2": 8.3, "RPBE": null}, "spread_in_decades": 0.7}, {"celsius": 800, "log10_per_second": {"r²SCAN+rVV10": 9.7, "HSE06-D3(BJ)": 9.2, "rev-vdW-DF2": 9.1, "RPBE": null}, "spread_in_decades": 0.6}, {"celsius": 1000, "log10_per_second": {"r²SCAN+rVV10": 10.1, "HSE06-D3(BJ)": 9.7, "rev-vdW-DF2": 9.6, "RPBE": null}, "spread_in_decades": 0.5}]}, {"of": "Backwards from the path's end over the saddle.", "rates": [{"celsius": 400, "log10_per_second": {"r²SCAN+rVV10": 0.0, "HSE06-D3(BJ)": -0.5, "rev-vdW-DF2": 1.0, "RPBE": 1.1}, "spread_in_decades": 1.5}, {"celsius": 600, "log10_per_second": {"r²SCAN+rVV10": 3.0, "HSE06-D3(BJ)": 2.6, "rev-vdW-DF2": 3.8, "RPBE": 3.8}, "spread_in_decades": 1.2}, {"celsius": 800, "log10_per_second": {"r²SCAN+rVV10": 4.9, "HSE06-D3(BJ)": 4.6, "rev-vdW-DF2": 5.5, "RPBE": 5.5}, "spread_in_decades": 0.9}, {"celsius": 1000, "log10_per_second": {"r²SCAN+rVV10": 6.1, "HSE06-D3(BJ)": 5.9, "rev-vdW-DF2": 6.7, "RPBE": 6.7}, "spread_in_decades": 0.8}]}]}, "notes": ["HSE06-D3(BJ)'s values are less sure, since the program warned of the surface before the step, the saddle, the path's end and the adsorbed complex (dispersion reference change)."], "states": {"about": "All of these are r²SCAN+rVV10's, unless a key names another method. An atom's number is its place in the cell, and a bonded neighbour is any atom within about 1.3 times the sum of the covalent radii, which at a saddle can be a mere contact. Energies count from the surface before the step, with any arriving gas far away. An imaginary wavenumber is from DFT's curvature along a direction that the optimiser's model gave, so its size is a lower limit. Stiff vibrations are the harmonic ones above 1300 cm⁻¹, of the atoms around the reacting bonds alone. Bader's charges are left out where their basins were doubtful, and on a slab with covalent bonds between like atoms, where their signs can mislead. Löwdin's are on another scale, and are too positive by the electrons that their orbitals miss, as their mean shows. A slab's gap and edges are those of the whole thin slab at its k-points, surface states and underside included, so they aren't the material's own. Those points omit Γ, so they can overstate even the slab's gap, and serve only to compare states. Where a molecule has no bound empty level, its LUMO is a state of its box. The dipole is the whole cell's, and is positive where its positive end is on top.", "in_order": [{"state": "the surface before the step", "is": "a minimum", "bonded_neighbours_Å": {"Ge11": "Si27 2.37, Ge23 2.41, Ge12 2.50", "Ge12": "Si28 2.46, Si24 2.47, Ge11 2.50"}, "loewdin_charges_e": {"Ge11": 0.2, "Ge12": -0.13, "mean of all atoms": 0.04}, "gap_eV": {"r²SCAN+rVV10": 0.71, "HSE06-D3(BJ)": 1.09}, "band_edges_from_the_vacuum_eV": {"r²SCAN+rVV10": {"highest_filled": -5.32, "lowest_empty": -4.61}, "HSE06-D3(BJ)": {"highest_filled": -5.47, "lowest_empty": -4.38}}, "dipole_e_Å": -0.24}, {"state": "the arriving gas", "is": "a molecule of SiCH₆", "lengths_Å": {"Si145–H150": 1.48}, "stiff_vibrations_per_cm": [1457, 1458, 2216, 2217, 2221, 3039, 3117, 3118], "bonded_neighbours_Å": {"Si145": "H152 1.48, H151 1.48, H150 1.48, C146 1.87", "H150": "Si145 1.48"}, "loewdin_charges_e": {"Si145": 0.74, "H150": -0.1, "mean of all atoms": 0.04}, "homo_lumo_gap_eV": {"r²SCAN+rVV10": 8.06, "HSE06-D3(BJ)": 8.33}}, {"state": "the adsorbed complex", "is": "a minimum off the path, the lowest that was found with the gas whole, which may lie at another site", "energy_eV": -0.55, "lengths_Å": {"Si145–H150": 1.54, "H150–Ge11": 1.89, "Si145–Ge11": 3.22}, "stiff_vibrations_per_cm": [1433, 1436, 1874, 2234, 2248, 3025, 3105, 3116], "bonded_neighbours_Å": {"Ge11": "H150 1.89, Si27 2.38, Ge23 2.43, Ge12 2.54", "Si145": "H151 1.48, H152 1.48, H150 1.54, C146 1.85", "H150": "Si145 1.54, Ge11 1.89"}, "loewdin_charges_e": {"Ge11": 0.18, "Si145": 0.83, "H150": -0.1, "mean of all atoms": 0.04}, "gap_eV": {"r²SCAN+rVV10": 0.72, "HSE06-D3(BJ)": 1.11}, "dipole_e_Å": 0.1}, {"state": "the path's start", "is": "a minimum", "energy_eV": -0.49, "lengths_Å": {"Si145–Ge12": 3.94, "H150–Ge11": 1.9, "Si145–H150": 1.55}}, {"state": "the saddle", "is": "a saddle", "energy_eV": 0.08, "lengths_Å": {"Si145–Ge12": 2.73, "H150–Ge11": 1.63, "Si145–H150": 1.85}, "angles_deg": {"H150–Si145–Ge12": 83, "Si145–H150–Ge11": 115}, "imaginary_wavenumber_per_cm": 281, "stiff_vibrations_per_cm": [1437, 1450, 1717, 2136, 2178, 3023, 3100, 3131], "bonded_neighbours_Å": {"Ge11": "H150 1.63, Si27 2.38, Si145 2.93, Ge23 2.44, Ge12 2.53", "Ge12": "Si28 2.41, Si24 2.43, Si145 2.73, Ge11 2.53", "Si145": "H152 1.49, H151 1.49, H150 1.85, C146 1.86, Ge12 2.73, Ge11 2.93", "H150": "Ge11 1.63, Si145 1.85"}, "loewdin_charges_e": {"Ge11": 0.1, "Ge12": -0.21, "Si145": 0.8, "H150": -0.04, "mean of all atoms": 0.04}, "gap_eV": {"r²SCAN+rVV10": 0.74, "HSE06-D3(BJ)": 1.12}, "dipole_e_Å": 0.05}, {"state": "the path's end", "is": "a minimum", "energy_eV": -1.68, "lengths_Å": {"Si145–Ge12": 2.38, "H150–Ge11": 1.54, "Si145–H150": 4.25}, "stiff_vibrations_per_cm": [1446, 1449, 2057, 2171, 2205, 3022, 3098, 3107], "bonded_neighbours_Å": {"Ge11": "H150 1.54, Si27 2.39, Ge23 2.43, Ge12 2.49", "Ge12": "Si145 2.38, Si28 2.39, Si24 2.40, Ge11 2.49", "Si145": "H151 1.49, H152 1.49, C146 1.87, Ge12 2.38", "H150": "Ge11 1.54"}, "loewdin_charges_e": {"Ge11": 0.08, "Ge12": -0.07, "Si145": 0.65, "H150": -0.01, "mean of all atoms": 0.04}, "gap_eV": {"r²SCAN+rVV10": 0.74, "HSE06-D3(BJ)": 1.12}, "dipole_e_Å": -0.06}]}, "structures": {"about": "Positions in Å of the reacting groups and the atoms that hold them, with the vacuum along +z. The slab is periodic in its plane, so two bonded atoms may be printed a cell apart. The minima and saddles are r²SCAN+rVV10's.", "the path's start": "Ge11 8.61 7.74 14.92; Ge12 11.06 7.70 15.59; Ge23 7.79 5.65 13.99; Si24 11.44 5.86 13.98; Si27 7.84 9.76 13.93; Si28 11.44 9.50 13.96; Si145 7.99 8.01 18.04; C146 8.76 6.47 18.71; H147 8.93 6.58 19.79; H148 8.12 5.60 18.56; H149 9.73 6.28 18.23; H150 7.64 7.78 16.55; H151 6.66 8.31 18.62; H152 8.87 9.20 18.08", "the saddle": "Ge11 8.49 7.74 14.98; Ge12 10.98 7.69 15.39; Ge23 7.80 5.62 13.99; Si24 11.44 5.80 13.95; Si27 7.84 9.78 13.93; Si28 11.44 9.55 13.93; Si145 9.55 8.10 17.68; C146 10.14 6.51 18.47; H147 9.89 6.52 19.53; H148 9.64 5.65 18.02; H149 11.21 6.39 18.34; H150 8.12 7.78 16.56; H151 8.33 8.53 18.42; H152 10.42 9.31 17.75", "the path's end": "Ge11 8.36 7.74 15.21; Ge12 10.85 7.69 15.23; Ge23 7.81 5.70 14.01; Si24 11.42 5.77 13.89; Si27 7.86 9.71 13.96; Si28 11.44 9.58 13.89; Si145 12.06 7.55 17.27; C146 12.02 5.79 17.90; H147 12.52 5.71 18.87; H148 10.99 5.44 18.02; H149 12.53 5.12 17.20; H150 7.86 7.75 16.66; H151 11.48 8.50 18.25; H152 13.46 7.96 16.98"}, "run_times": ["relaxations with the learned potential PET-MAD and D3(BJ) (144 atoms): 39 s on 8 vCPUs (AMD EPYC).", "r²SCAN+rVV10 relaxation in our DFT code, with the learned potential PET-MAD choosing the steps, 6 runs (144 to 152 atoms): 79 to 264 s each on 16 vCPUs (AMD EPYC).", "r²SCAN+rVV10 single point in our DFT code, with a search for lower electronic states, 9 runs (144 to 152 atoms): 218 to 381 s each on 16 vCPUs (AMD EPYC, Intel Xeon).", "search for the step's paths with the learned potential PET-MAD and D3(BJ), 2 runs (152 to 166 atoms): 4,120 to 5,279 s each on 16 vCPUs (AMD EPYC, Intel Xeon).", "r²SCAN+rVV10 relaxation of a molecule in our DFT code, with the learned potential PET-MAD choosing the steps (8 atoms): 19 s on 8 vCPUs (AMD EPYC).", "r²SCAN+rVV10 single point of a molecule in our DFT code, with a search for lower electronic states (8 atoms): 18 s on 8 vCPUs (AMD EPYC).", "r²SCAN+rVV10 search for saddles and their ends in our DFT code, with the learned potential PET-MAD choosing the steps (152 atoms): 2,362 s on 16 vCPUs (AMD EPYC).", "rev-vdW-DF2 single point of a molecule in our DFT code, with a search for lower electronic states (8 atoms): 14 s on 8 vCPUs (AMD EPYC).", "RPBE single point of a molecule in our DFT code, with a search for lower electronic states (8 atoms): 9 s on 8 vCPUs (AMD EPYC).", "HSE06-D3(BJ) single point of a molecule in our DFT code, with a search for lower electronic states (8 atoms): 14 s on 8 vCPUs (AMD EPYC).", "rev-vdW-DF2 single point in our DFT code, with a search for lower electronic states (144 atoms): 101 s on 16 vCPUs (AMD EPYC).", "RPBE single point in our DFT code, with a search for lower electronic states (144 atoms): 106 s on 16 vCPUs (AMD EPYC).", "HSE06-D3(BJ) single point in our DFT code, with a search for lower electronic states (144 atoms): 25 s on one H200.", "rev-vdW-DF2 single points on 3 structures in our DFT code, with a search for lower electronic states (152 atoms): 404 s on 16 vCPUs (AMD EPYC).", "RPBE single points on 3 structures in our DFT code, with a search for lower electronic states (152 atoms): 354 s on 16 vCPUs (AMD EPYC).", "HSE06-D3(BJ) single points on 3 structures in our DFT code, with a search for lower electronic states (152 atoms): 74 s on one H200.", "r²SCAN+rVV10 force constants by finite differences in our DFT code, 4 runs (144 to 152 atoms): 667 to 2,297 s each on 16 vCPUs (AMD EPYC).", "r²SCAN+rVV10 force constants by finite differences in our DFT code (8 atoms): 98 s on 8 vCPUs (AMD EPYC)."]}